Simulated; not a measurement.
{"material": "amorphous SiO₂/largely crystalline HfO₂ with an oxide layer of 75% Ta and 25% Li", "family": "dipole layers between amorphous silica and largely crystalline hafnia", "design": {"dopant": "Li", "codopant": "Ta", "share": 75}, "added_cations_1e14_per_cm2": {"Li": 1.81, "Ta": 5.44}, "method": "Learned potentials made this structure. NEP89 quenched the two films, and PET-MAD relaxed them, and then, with every mass set to 25 u, melted the middle of the stack at 5000 K, held it at 3200 K for 4.5 ps, cooled it to 1400 K in 9 ps and then to 100 K, and relaxed it. r²SCAN in our DFT code at 500 eV (PAW, Γ point, dipole correction) then relaxed it for up to 12 steps, towards 0.12 eV/Å. Atoms tagged 0 stayed where the potentials put them, and those tagged 2 moved as one body. The undoped stacks' and crystalline oxides' values were calculated beforehand in our DFT code, with the same PAW files. A threshold shift is the vacuum step of a blank, which is the same stack with a layer of HfO₂, less this stack's.", "check_against_measurements": {"summary": "This method missed its check against measured shifts twice. At first, against the stack with no layer, only three of La, Al, Y, Mg and Sc had the right sign, where four were asked. The blank was brought in after that, and Ti, Ta, Sr and three lanthanides were tried, the last with Y standing in for them in the melt. Differences between layers were then 0.32 V off (root mean square), where 0.25 was allowed and predicting no change gives 0.44. Against the blank, ten of the 11 shifts were too negative, and two of the three measured as positive weren't reproduced. The most negative shift was about twice the largest reported for it, and for the four new elements with negative measured shifts, differences were no better than predicting none. So the check supports a large change's direction, and not its size. Most measured doses are unknown, and two values are inferred from abstracts. The other elements, and the gap, thickness and energy, are unchecked.", "properties": {"threshold shift": {"bar": "missed, with differences between layers 0.32 V off, where 0.25 was allowed and predicting no change gives 0.44, and two of three measured positive shifts not reproduced", "least_change_taken_as_resolved": "0.75 V"}}}, "limits": "There is no silicon channel, gate metal or fixed charge, and the layer was put at the interface by hand. The potentials have no explicit long-range electrostatics. PET-MAD's energies favour large dipoles more than r²SCAN's do, so it probably exaggerates differences between layers. The slab's free faces can set its gap. The melt's height is fixed by an assumed volume for each oxide, which the added thickness mostly repeats.", "zero_of_the_shifts": "The blank only adds HfO₂ to HfO₂, which should shift nothing, yet its vacuum step lies 0.26 ± 0.05 V from that of the stack with no layer, for an unknown cause. So the zero of these shifts is unsure by about that much, and those from the blank were mostly more negative than the measured ones.", "cells": 126, "threshold_shift_V": {"mean": -0.517, "standard_error": 0.08}, "added_thickness_angstrom": {"mean": 2.715, "standard_error": 0.025}, "slab_gap_r2SCAN_plus_HSE06_opening_eV": {"mean": 4.621, "standard_error": 0.056}, "energy_per_cation_from_crystalline_oxide_eV": {"mean": -0.029, "standard_error": 0.029}, "single_cells_shifts_V": [-1.68, -0.63, -1.5, -3.15, -1.25, 0.48, -0.01, -0.22, 0.18, -1.36, -1.68, -0.19, 0.16, -1.61, -0.82, -0.53, -1.49, -1.15, 0.07, -0.86, -2.24, 0.07, 1.25, 0.36, -0.49, -1.57, -0.92, -1.02, 0.19, -0.84, -0.63, -1.28, -1.0, -0.68, -0.39, -1.2, -0.27, -0.94, -2.29, -0.43, -0.16, -0.35, -0.53, -0.81, 0.79, -1.25, -1.63, -0.32, -0.43, -0.31, -0.75, -2.04, -1.01, -0.43, -0.13, -1.11, -1.46, 1.57, -0.2, -1.4, 0.61, -0.59, -1.11, -1.17, -0.29, 0.32, -1.54, 1.22, 0.94, -1.84, 0.46, 0.68, -1.15, -0.19, -1.49, -0.03, -1.91, -0.43, -0.08, 0.13, -2.54, -0.38, -1.84, -0.59, -1.43, -1.76, -0.01, 0.34, 0.24, -0.54, 1.05, -0.98, -0.34, 0.05, -1.35, -0.35, -0.06, -0.73, 0.09, -0.22, -0.11, 1.58, 1.7, -0.38, 0.35, -0.5, -1.16, -1.13, 0.53, -0.67, 0.43, -1.66, -0.19, -0.62, 0.37, -1.27, 1.07, -0.36, -0.79, 0.66, 0.86, -1.28, -0.46, 0.18, 0.52, -0.6], "report": "Means over 126 cells, each ± its standard error. Of its oxygens, 40% also bind Si and 49% Hf. Its depths have a standard deviation of 2.4 Å.\nTa: effective coordination number 4.9, with Ta–O bonds of 1.93 Å. Of its oxygens, 27% also bind Si and 59% Hf. Its depths have a standard deviation of 1.7 Å.\nAgainst the stack with no layer, Si–O–Si bridges change by −0.7 ± 0.2 a cell, and oxygens on just one Si by +1.6 ± 0.4. Against the blank, whose HfO₂ itself opens about two bridges, they change by +1.3 ± 0.2 and −2.5 ± 0.3.\nThickness added to the stack with no layer: +2.71 ± 0.03 Å. The melt was held 2.62 Å taller, by an assumed 36.1 Å³ for each added cation with its oxygen, so this thickness mostly repeats an input.\nGap of the whole slab: 4.62 ± 0.06 eV, against 5.09 in the blank. It is r²SCAN's mean of 3.58 eV, plus the 1.04 eV that HSE06 adds in 4 of the cells.\nIn r²SCAN the highest filled state lies 95% on O, with 42% in the two unmelted outer layers. In r²SCAN the lowest empty state lies 48% on Ta, 37% on O, 11% on Hf, with 11% in the two unmelted outer layers. A state's shares are as our DFT code divides it among the atoms, and another division would give other shares.\nEnergy to take in a cation from Li₂O (space group 225, relaxed in r²SCAN in VASP) and Ta₂O₅ (space group 15, relaxed in r²SCAN in VASP): −0.03 ± 0.03 eV. It includes what the fast quench leaves in the glass.\nr²SCAN's root mean square force on the melted atoms was 0.21 eV/Å before it relaxed them. The largest force left in a cell has a median of 0.10 eV/Å, and is at most 2.38.", "run_times": ["melt and quench of 2 cells with the learned potential PET-MAD, 64 runs (168 atoms): 2,199 to 11,601 s each on 4 vCPUs (AMD EPYC, Intel Xeon).", "r²SCAN relaxation in our DFT code, 127 runs (168 atoms): 124 to 690 s each on 16 vCPUs (AMD EPYC, Intel Xeon).", "HSE06 single point in our DFT code, 4 runs (168 atoms): 436 to 1,161 s each on 16 vCPUs (AMD EPYC, Intel Xeon)."]}